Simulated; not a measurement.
{"formula": "Ca3Ir", "space_group": "Pnma", "property": "orbital make-up of the electronic states", "method": {"name": "r²SCAN, with Löwdin's projections of the states", "program": "our DFT code", "known_error": "In our tests on 61 crystals, our DFT code and VASP agreed within 0.05 eV on a centre and 1 point on a share nine times in ten, but another choice of orbitals often changes a share by 10 to 60% of itself, and typically moves a centre by 0.1 eV, or by 0.3 for an early metal's d and 0.7 for a metal's p."}, "notes": ["Our DFT code projects the states on free atoms' orbitals, made orthogonal by Löwdin's method, and our own script averages over energy, so counts and shares are approximate.", "A shell's centre is the mean energy of the middle 80% of its filled states, over all its element's atoms, and its marks are the means around their 10% and 90% points. Its count includes its share of the bonds, so a formally empty shell has one too.", "Energies are from the Fermi level, and states are counted down to −12 eV. A shell may have gaps between its marks, so its centre is a mean and needn't be a level. Weight in a distant band can pull a mark far out, and the centre too.", "Densities of states are of both spins, and are converged to about 5%, except beside narrow peaks and in dips. Those at the Fermi level are averaged over about 0.1 eV, so beside a steep edge they take in its tail.", "The rest of the states lies in shells that aren't named, such as most elements' outer s, or in no orbital, as between the atoms. Most metals' empty p shells aren't projected on, so their neighbours' counts and shares take in part of that weight.", "The empty d shell of Ca is projected on for the shares, and not for the counts.", "The d shell of Ca is wide enough to take in part of the neighbours' states, so its weight at the Fermi level can be too high.", "These states are calculated without spin–orbit coupling, which would split Ir 5d."], "structure": {"cell": {"a": 7.757, "b": 9.252, "c": 6.412}, "sites": [["Ca", "4c", 0.0426, 0.25, 0.1384], ["Ca", "8d", 0.166, 0.0667, 0.6573], ["Ir", "4c", 0.3733, 0.25, 0.9564]], "relaxed_in": "r²SCAN", "starting_structure": "a calculated one from the Alexandria database"}, "values": {"filled_shells": {"Ir 5d": {"electrons_per_atom": 8.9, "centre_eV": -1.93, "lower_mark_eV": -2.3, "upper_mark_eV": -1.5}}, "states_at_the_fermi_level_per_eV_per_atom": 0.43, "mean_states_per_eV_per_atom_in_ranges_from_the_fermi_level": {"−1.5 to 0 eV": 0.46, "−0.3 to 0 eV": 0.34, "0 to 0.3 eV": 0.61, "0 to 1.5 eV": 0.83}, "shares_at_the_fermi_level_percent": {"Ca 3d": 50, "Ir 5d": 13, "the rest": 37}, "states_at_the_fermi_level_per_eV_per_atom_of_its_element": {"Ca 3d": 0.28, "Ir 5d": 0.22}}, "ground_state": {"method": "r²SCAN", "program": "our DFT code", "energy_above_hull_meV_per_atom": 0, "magnetic_order": "none"}, "notes_on_the_results": {"notes": ["Within 1.5 eV of the Fermi level the density of states, per eV and atom and averaged over about 0.1 eV, is highest (1.17) at +1.40 eV. Within 1.5 eV of the Fermi level it is lowest (0.33) at −0.65 eV."]}, "run_times": {"this_property": ["Our DFT code, r²SCAN single point with density of states, 2 runs (16 atoms, 120 k-points, 630-point k-mesh for the density of states): 55 s each on 16 vCPUs (AMD EPYC).", "Of these, the runs added for the analysis of the shells (methods run: r²SCAN) used 15 vCPU-minutes.", "Of these, the runs added for the analysis of the Fermi level (methods run: r²SCAN) used 15 vCPU-minutes.", "A calculation may also rest on runs that weren't added for it."]}}